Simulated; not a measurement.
{"formula": "La2Cu5Al12", "space_group": "R-3m", "property": "plasma frequency and Fermi velocity", "method": {"name": "r²SCAN", "program": "The DFT code and BoltzTraP2 26.3.1", "known_error": "In our tests on 28 metals, its plasma frequencies missed the measured ones by 13% in the median and were mostly too high, most of all in the magnets Fe and FeSn, at 1.7 and 2.6 times the measured."}, "notes": ["BoltzTraP2 interpolated the bands from 1353 irreducible k-points. The sums over the Fermi surface are at 300 K, without spin–orbit coupling. The plasma frequency is Drude's, unscreened. All electrons are taken to have one mean free path λ, which isn't calculated. Correlations that make electrons heavier are left out."], "values": {"plasma_frequency_eV": 3.64, "rms_fermi_velocity_1e5_m_per_s": 4.58, "resistivity_times_mean_free_path_1e-16_ohm_m2": 18.6, "lowest_plasma_frequency_eV": 3.35, "highest_plasma_frequency_eV": 4.17, "resistivity_times_mean_free_path_along_best_axis_1e-16_ohm_m2": 15.0, "resistivity_times_mean_free_path_along_worst_axis_1e-16_ohm_m2": 21.1}, "structure": {"cell": {"a": 9.076, "c": 13.27}, "sites": [["La", "6c", 0, 0, 0.3451], ["Cu", "6c", 0, 0, 0.0972], ["Cu", "9d", 0.5, 0, 0.5], ["Al", "18f", 0.2861, 0, 0], ["Al", "18h", 0.1604, 0.8396, 0.1798]], "relaxed_in": "r²SCAN", "starting_structure": "a calculated one from the Alexandria database"}, "ground_state": {"method": "r²SCAN", "program": "dft", "energy_above_hull_meV_per_atom": 77, "magnetic_order": "none"}, "notes_on_the_results": {"notes": ["The plasma frequency is 3.35 eV in the ab plane and 4.17 along c, with a root mean square of 3.64. On their own k-mesh, these sums have 0.40 states per eV and atom at the Fermi level.", "The resistivity times λ is 21.1 × 10⁻¹⁶ Ω m² in the ab plane and 15.0 along c, with a harmonic mean of 18.6."]}, "run_times": {"this_property": ["r²SCAN single point with band energies, 10 runs (19 atoms, 175 k-points): from 8 s (bands at 35 k-points) to 64 s (bands at 320 k-points) on 16 vCPUs, summing to 6.0 min.", "BoltzTraP2, band interpolation and Boltzmann transport, 5 runs (19 atoms): from 2 s (8 bands, 35 irreducible k-points) to 15 s (9 bands, 1,353 irreducible k-points) on 4 vCPUs (AMD EPYC), summing to 31 s.", "Together these used 97 vCPU-minutes."]}}